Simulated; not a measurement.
{"formula": "VPd2Pt4", "space_group": "C2/m", "property": "relaxed structure and formation energy", "method": {"name": "r²SCAN", "program": "dft", "known_error": "On magnetic metals in our tests, it missed measured formation enthalpies by 0.08 eV per atom and volumes by 2% on average. Its competing phases and elements may have used any of our builds. Put on one zero, their energies agreed within 0.13 meV per atom in nine of ten, but about one magnetic run in fifty ended in another state."}, "notes": ["A learned potential took the relaxation's first steps, and DFT finished it. No distortion of lower symmetry was looked for, except any that an order of spins or orbitals brings, so the crystal may be unstable against one.", "The values with spin–orbit coupling rest on a further run, with no atom moved and the spins started along c. All the others leave it out.", "The hull is built from a list of measured and predicted phases of these elements, in the same method. Most of those were relaxed by a learned potential and then loosely by DFT, which in a few left the potential's cell as it was.", "In our tests the cohesive energies of 22 transition metals missed by 0.4 eV per atom on average, and a compound carries its elements' errors in proportion.", "The states at the Fermi level are averaged over about 0.1 eV.", "A label such as Pt1 counts that element's sites, in the structure's order.", "The formation energy is relative to bcc V, fcc Pd (ferromagnetic in r²SCAN, unlike the real metal; the moments lower that metal by about 10 meV per Pd atom) and fcc Pt.", "Our list of phases has no other structure of this formula, so none was compared.", "r²SCAN can give a metal moments that are too large, or that the real one lacks, and can choose the wrong order."], "caution": "Some of these results are doubtful; see the notes after them.", "structure": {"cell": {"a": 8.712, "b": 3.898, "c": 6.191, "beta": 98.52}, "sites": [["V", "2a", 0, 0, 0], ["Pd", "4i", 0.2862, 0, 0.8641], ["Pt", "4i", 0.1442, 0, 0.4216], ["Pt", "4i", 0.433, 0, 0.28]], "relaxed_in": "r²SCAN", "before_relaxation": {"source": "a calculated one from the Alexandria database", "space_group": "C2/m", "cell": {"a": 8.805, "b": 3.905, "c": 6.223, "beta": 98.3}, "sites": [["V", "2a", 0, 0, 0], ["Pd", "4i", 0.2861, 0, 0.8651], ["Pt", "4i", 0.1443, 0, 0.4207], ["Pt", "4i", 0.4337, 0, 0.2785]]}}, "values": {"formation_energy_eV_per_atom": -0.275, "energy_above_hull_meV_per_atom": 56, "cohesive_energy_eV_per_atom": 5.36, "band_gap_eV": 0.0, "states_at_fermi_level_per_eV_per_atom": 0.91, "unenhanced_sommerfeld_coefficient_mJ_per_K2_per_mol_of_atoms": 2.14, "density_g_per_cm3": 16.68, "volume_Å3_per_atom": 14.85, "magnetic_order": "ferromagnetic", "kind_of_order_is_decided_in_this_method": false, "net_moment_μB_per_formula_unit": 1.04, "formation_energy_with_spin_orbit_eV_per_atom": -0.267, "band_gap_with_spin_orbit_eV": 0.0, "states_at_fermi_level_with_spin_orbit_per_eV_per_atom": 0.91, "dimensions_of_bonding": 3, "is_polar": false, "nearest_neighbours_Å": {"Pd–Pt": 2.7, "V–Pt": 2.72}, "neighbours": {"V": "6 Pt (2 at 2.72 and 4 at 2.73 Å) and 6 Pd (4 at 2.74 and 2 at 2.75 Å) [cuboctahedron]", "Pd": "7 Pt at 2.70 to 2.83 Å, 2 Pd at 2.71 Å and 3 V (2 at 2.74 and 1 at 2.75 Å) [cuboctahedron]", "Pt1": "1 V at 2.72 Å, 8 Pt at 2.73 to 2.83 Å and 3 Pd (2 at 2.76 and 1 at 2.83 Å) [cuboctahedron]", "Pt2": "4 Pd (1 at 2.70, 1 at 2.73 and 2 at 2.78 Å), 2 V at 2.73 Å and 6 Pt at 2.73 to 2.83 Å [cuboctahedron]"}, "shortest_distances_of_other_pairs_Å": {"V–V": 3.9}, "lowest_mixture_of_other_formulas": [{"formula": "V2PdPt9", "space_group": "P4/mmm", "share_of_atoms": 0.5, "formation_energy_eV_per_atom": -0.394, "structure_is_from": "Alexandria"}, {"formula": "VPd4Pt3", "space_group": "Immm", "share_of_atoms": 0.429, "formation_energy_eV_per_atom": -0.276, "structure_is_from": "Alexandria"}, {"formula": "VPd5Pt6", "space_group": "Cmmm", "share_of_atoms": 0.071, "formation_energy_eV_per_atom": -0.221, "structure_is_by_analogy": true}], "energy_above_that_mixture_meV_per_atom": 56}, "notes_on_the_results": {"notes": ["The magnetic order is undecided, since the lowest states are too close to rank with confidence."]}, "run_times": {"relaxation_and_ground_state": ["The learned potential PET-OMat, first guess at the structure, which DFT may not use (7 atoms): 12 s on 4 vCPUs (AMD EPYC).", "r²SCAN single point, 5 runs (7 atoms): from 9 s (320 k-points, light settings) to 23 s (384 k-points, spin-polarised, light settings) on 4 vCPUs (AMD EPYC), summing to 89 s.", "r²SCAN single point, 11 runs (spin-polarised): from 16 s (14 atoms, 160 k-points, light settings) to 2.6 min (28 atoms, 384 k-points) on 16 vCPUs, summing to 8.2 min.", "r²SCAN relaxation, 6 runs (spin-polarised): from 25 s (7 atoms, 400 k-points, 5 steps) to 6.0 min (28 atoms, 384 k-points, 4 steps) on 16 vCPUs (AMD EPYC), summing to 9.4 min.", "r²SCAN single point with band energies (7 atoms, 1,536 k-points, bands at 593 k-points, spin-polarised): 39 s on 16 vCPUs (AMD EPYC).", "r²SCAN single point with density of states (7 atoms, 240 k-points, 1,920-point k-mesh for the density of states, spin-polarised): 13 s on 16 vCPUs (AMD EPYC).", "r²SCAN+SOC single point with density of states (7 atoms, 240 k-points, 1,920-point k-mesh for the density of states): 55 s on 16 vCPUs (AMD EPYC).", "Together these used 5.3 vCPU-hours."]}}